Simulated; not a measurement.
{"formula": "BaHI3O9", "space_group": "P2_1/c", "property": "point defect", "of": {"defect": "interstitial H"}, "method": {"name": "HSE06 supercell at one k-point, with the atoms held where r²SCAN left them after a search in PBEsol, and corrected for its size", "program": "VASP 6.6.1, with our DFT code for the band gap and the permittivities, and pydefect 0.10.1 for the correction"}, "notes": ["Charges from +1 to −1 were calculated, in a supercell of 112 atoms whose images lie 11.2 Å apart. There, at one mean-value k-point, away from Γ, VASP relaxed eleven defect structures with PBEsol, and then, with r²SCAN, the best at each charge that the defect held. A relaxation stops, often at its first step in the second functional, once it is predicted to gain under 4 meV more in the first or 8 meV in the second, and that gain is counted. One that runs out of steps may have up to 50 meV left. The size correction (after Kumagai and Oba) uses a static permittivity of 9.0 to 11.4 by axis.", "Only its likeliest places were calculated, so a lower one may have been missed. Only the nearest neighbours are listed, so longer bonds may be left out.", "The remaining notes are on the crystal's structure and ground state.", "The gap in r²SCAN is typically 20 to 30% too narrow, by our tests.", "With spin–orbit coupling a gap in r²SCAN is usually too narrow, so it needn't be nearer the real one than the gap without."], "caution": "Some of these results are doubtful; see the notes after them.", "structure": {"cell": {"a": 7.793, "b": 8.038, "c": 13.849, "beta": 92.76}, "sites": [["Ba", "4e", 0.1513, 0.2041, 0.001], ["H", "4e", 0.2817, 0.6635, 0.6759], ["I", "4e", 0.0299, 0.5095, 0.2318], ["I", "4e", 0.3219, 0.6696, 0.9667], ["I", "4e", 0.4335, 0.2054, 0.2715], ["O", "4e", 0.0071, 0.1889, 0.6701], ["O", "4e", 0.0527, 0.5469, 0.6526], ["O", "4e", 0.1623, 0.1031, 0.3287], ["O", "4e", 0.1804, 0.5526, 0.0415], ["O", "4e", 0.2329, 0.6277, 0.4874], ["O", "4e", 0.3375, 0.7019, 0.7367], ["O", "4e", 0.3378, 0.1005, 0.8045], ["O", "4e", 0.4031, 0.2152, 0.1421], ["O", "4e", 0.485, 0.1758, 0.4524]], "relaxed_in": "r²SCAN", "starting_structure": "a measured one from the Crystallography Open Database"}, "values": {"host_band_gap_eV": 4.74, "stable_charges": [1, -1], "transition_levels": [{"charges": "+1/-1", "above_valence_band_eV": 2.96, "below_conduction_band_eV": 1.78}]}, "ground_state": {"method": "r²SCAN", "program": "our DFT code", "energy_above_hull_meV_per_atom": 0, "magnetic_order": "none"}, "notes_on_the_results": {"notes": ["VASP then ran HSE06 on four of the defect's structures and on the perfect cell, with the atoms held. Those are the states that were stable in r²SCAN or might become so, and the hybrid hasn't tested any other charge. The valence-band top is the perfect cell's highest level, moved by r²SCAN's step from its k-point to the true top, and the gap of 4.7 eV is HSE06's by our DFT code. These values leave out spin–orbit coupling, which narrows the ground state's gap by 0.11 eV.", "As the Fermi level rises through the gap, the defect's charge goes from +1 to −1. (+1/−1) lies 2.96 eV above the valence-band top and 1.78 eV below the conduction-band bottom. It takes more than one electron at once (negative U), and there the charge 0 lies 0.82 eV higher.", "Counting from the valence-band top, the study from r²SCAN's energies, in the same gap, has (+1/−1) at 2.92 eV.", "At a charge of +1, it has 1 O at 1.02 Å. At a charge of −1, it has 1 O at 0.98 Å, and one H atom has moved 3.2 Å off its site.", "In r²SCAN the lowest state at a charge of −1 came from the proton's own structure, and lies 1.24 eV below the best from the other starting structures. From +1 to that state the H stays bonded to O, and one I–O bond lengthens from 1.93 to 3.80 Å.", "HSE06 often makes so wide a gap too narrow, by a few tenths of an eV or, in the widest, by over 2 eV, so levels may lie further from one edge or both than is given, and one just inside the true gap may be missed.", "The remaining notes are on the crystal's structure and ground state.", "The ground state's band edges weren't searched for again with spin–orbit coupling, so its gap with that may be too wide."], "on_the_method": {"known_error": "This sort of defect wasn't checked systematically, but donors' levels deeper than 0.1 eV were 0.3 eV from measured ones on average, and anion vacancies' 0.5 eV."}}, "run_times": {"this_property": ["Our DFT code, r²SCAN single point (56 atoms, 12 k-points): 9 s on 16 vCPUs (AMD EPYC).", "Our DFT code, HSE06 single point with band energies (56 atoms, 8 k-points, bands at 2 k-points): 4.8 min on 32 vCPUs (AMD EPYC).", "Our DFT code, r²SCAN single point with band energies (56 atoms, 24 k-points, bands at 4 k-points): 20 s on 16 vCPUs (AMD EPYC).", "Our DFT code, r²SCAN DFPT Γ-point phonons, permittivity and Born charges with their ground state (56 atoms, 12 k-points, further k-points of its own for the field's response): 9.4 min on 16 vCPUs (Intel Xeon).", "pydefect, finite-size charge corrections, 15 runs: 2 s each on 4 vCPUs, summing to 30 s.", "Its runs, timed or not, include those on the perfect crystal, and the semilocal search for the defect's structures."]}}